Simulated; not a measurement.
{"formula": "PdTeI2", "space_group": "P-1", "property": "spin–orbit splittings at the band edges", "method": {"name": "r²SCAN with spin–orbit coupling", "program": "dft", "known_error": "In our tests on 11 semiconductors with no atom heavier than tellurium, r²SCAN's split-off energies were typically 5% under the measured ones (in Carrier and Wei, arXiv:cond-mat/0403409), while its gaps are usually too narrow, and its spin splittings have had only one test against measurement (Sakano et al., arXiv:1205.3005)."}, "notes": ["The bands, and so the gap, were made self-consistent with spin–orbit coupling, with no atom moved.", "The crystal has an inversion, which with time reversal keeps every level twofold, so no band's spins are split.", "Coordinates of k are in the reciprocal axes of the conventional cell."], "caution": "Some of these results are doubtful; see the notes after them.", "structure": {"cell": {"a": 4.151, "b": 7.009, "c": 9.319, "alpha": 68, "beta": 84.76, "gamma": 86.71}, "sites": [["Pd", "2i", 0.2443, 0.2552, 0.4865], ["Te", "2i", 0.309, 0.9912, 0.3498], ["I", "2i", 0.1869, 0.4607, 0.6883], ["I", "2i", 0.2764, 0.7934, 0.9214]], "relaxed_in": "r²SCAN+rVV10", "starting_structure": "a calculated one from the Materials Project"}, "values": {"r²SCAN_gap_without_the_coupling_eV": 0.24, "r²SCAN_gap_with_the_coupling_eV": 0.18, "valence_top_at": "Γ", "conduction_bottom_at": "near k = (−0.44, 0.04, 0.08)", "valence_spin_splitting_meV": 0, "valence_spin_splitting_coefficient_α_eV_Å": 0, "conduction_spin_splitting_meV": 0, "conduction_spin_splitting_coefficient_α_eV_Å": 0}, "ground_state": {"method": "r²SCAN+rVV10", "program": "dft", "energy_above_hull_meV_per_atom": 6, "magnetic_order": "none"}, "notes_on_the_results": {"notes": ["In so narrow a gap the coupling may have inverted the bands, which this calculation doesn't check.", "Without the coupling, neither edge is a threefold level that lies clear of the other bands, so no split-off energy is given.", "The remaining notes are on the crystal's structure and ground state.", "In r²SCAN+rVV10, a gap as narrow as this crystal's is often half the real one, or less."]}, "run_times": {"this_property": ["r²SCAN single point (8 atoms, 48 k-points): 13 s on 4 vCPUs (AMD EPYC).", "r²SCAN single point (8 atoms, 160 k-points): 13 s on 16 vCPUs (AMD EPYC).", "r²SCAN single point with band energies, 2 runs (8 atoms, 96 k-points): 11 s (bands at 295 k-points) and 12 s (bands at 52 k-points) on 16 vCPUs (AMD EPYC).", "r²SCAN single point with band energies (8 atoms, 96 k-points, bands at 30 k-points): 29 s on 4 vCPUs (AMD EPYC).", "r²SCAN+SOC single point with band energies (8 atoms, 72 k-points, with a search for the band edges over many further k-points): 19 s on 16 vCPUs (AMD EPYC).", "Together these used 17 vCPU-minutes."]}}